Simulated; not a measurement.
{"formula": "Sr2YCoO6", "space_group": "I4/mmm", "property": "Bader charges", "method": {"name": "r²SCAN+U (U = 2.3 eV on Co), with Bader's analysis of the density", "program": "our DFT code", "known_error": "In our tests on over 100 crystals, our DFT code's and VASP's mean charges of an element differed by 0.01 e in the median, and by about 0.3 e at most, in perchlorates, where our DFT code's match a calculation with all the electrons."}, "notes": ["Sites are numbered by element in the order of the structure's list, and are given only where an element's atoms differ by 0.05 e or more.", "A Bader charge is not an oxidation state: in a salt it's usually smaller, and in an alloy it also counts how the atoms share the space.", "Our own script averages the atoms' charges, and gives any maximum of the density on a bond between two like atoms of a non-metal or metalloid to those atoms.", "The remaining notes are on the crystal's structure and ground state.", "In our tests on oxides, the gap in r²SCAN with a U missed measured ones by 0.5 eV on average, and was about as often too wide as too narrow.", "r²SCAN+U can choose the wrong magnetic order, or give one to a crystal that really has none."], "values": {"mean_charges_e": {"Sr": 1.63, "Y": 2.15, "Co": 1.85, "O": -1.21}, "charges_of_unlike_sites_e": {"O1": -1.16, "O2": -1.24}, "mean_basin_volumes_Å3": {"Sr": 16.6, "Y": 11.3, "Co": 6.2, "O": 13.1}}, "structure": {"cell": {"a": 5.716, "c": 7.912}, "sites": [["Sr", "4d", 0, 0.5, 0.25], ["Y", "2a", 0, 0, 0], ["Co", "2b", 0, 0, 0.5], ["O", "4e", 0, 0, 0.2754], ["O", "8h", 0.2677, 0.2677, 0]], "relaxed_in": "r²SCAN+U (U = 2.3 eV on Co)", "starting_structure": "a calculated one from the Materials Project"}, "ground_state": {"method": "r²SCAN+U", "program": "our DFT code", "energy_above_hull_meV_per_atom": 106, "magnetic_order": "antiferromagnetic"}, "run_times": {"this_property": ["Our DFT code, r²SCAN+U single point with Bader charges (20 atoms, 150 k-points, spin-polarised): 18 s on 16 vCPUs (AMD EPYC)."]}}